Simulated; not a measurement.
{"formula": "SiC", "space_group": "P6_3mc", "property": "thermal expansion", "method": {"name": "the quasi-harmonic approximation to first order (Grüneisen's relation), by finite displacements in r²SCAN", "program": "Our DFT code for the forces and stresses, with our own scripts for the phonons and their sums", "known_error": "In our test of r²SCAN on 31 insulators without moments, mostly simple and all bonded in three dimensions, the mean coefficient near 300 K was typically 9% from the measured one, and nine in ten were within 20%, while the seven whose axes were compared, all uniaxial, were typically 1 × 10⁻⁶/K off along an axis and 4 at worst, which a crystal that expands more may exceed."}, "notes": ["The phonons are frozen waves at 4 special wavevectors, in supercells of up to 16 atoms, with the crystal pulled and pushed by up to 0.8%.", "The modes and the stiffness are kept as at 0 K, so above 300 K a real crystal's coefficient usually rises further than these do.", "The full quasi-harmonic approximation, which lets the crystal soften as it swells and here, as a simplification, takes each frequency as a straight line in the strain, tends to overshoot in insulators.", "The listed modes are at the volume of 0 K, and their Grüneisen parameters are for pressure from all sides. A single mode's is less sure than a group's, above all at a low frequency.", "Left out are defects, melting and other changes of phase, and any anharmonicity beyond the modes' shift with strain.", "A mean coefficient is over the directions, and at one temperature unless a range is named. The bulk moduli are Reuss's bound. Those at 0 and 300 K are the static lattice's at those temperatures' volumes, so they have only the softening that comes from swelling. The modes are grouped by frequency, and their Grüneisen parameters are weighted by heat capacity. Those, the thermal pressures and any compliances are at the volume of 0 K with zero-point motion, and the mean coefficient is the thermal pressure over three times the modulus there.", "Wavevectors q are in the reciprocal axes of the conventional cell.", "The remaining notes are on the crystal's structure and ground state.", "The gap in r²SCAN is typically 20 to 30% too narrow, by our tests."], "caution": "The crystal's structure or ground state is in some doubt; see the notes after the results.", "structure": {"cell": {"a": 3.075, "c": 5.048}, "sites": [["Si", "2b", "1/3", "2/3", 0], ["C", "2b", "1/3", "2/3", 0.3758]], "relaxed_in": "r²SCAN", "starting_structure": "a measured one from the Crystallography Open Database"}, "values": {"mean_linear_expansion_at_300_K_1e-6_per_K": 2.4, "expansion_by_axis_at_300_K_1e-6_per_K": {"a": 2.3, "b": 2.3, "c": 2.5}, "thermal_pressure_by_axis_at_300_K_MPa_per_K": {"a": 1.6, "b": 1.6, "c": 1.6}, "compliances_at_0_K_per_TPa": {"S11 + S12": 1.62, "S13": -0.13, "S33": 1.8}, "mean_linear_expansion_by_temperature_1e-6_per_K": {"100 K": 0.2, "200 K": 1.2, "300 K": 2.4, "400 K": 3.3, "500 K": 3.9, "700 K": 4.5, "1000 K": 5.0, "1300 K": 5.1}, "mean_linear_expansion_from_300_to_1000_K_1e-6_per_K": 4.2, "fully_quasi_harmonic_expansion_at_300_K_1e-6_per_K": 2.4, "mean_gruneisen_parameter_at_300_K": 0.74, "mean_frequency_by_third_of_the_modes_cm-1": {"lowest": 327, "middle": 635, "highest": 828}, "gruneisen_parameter_by_third_of_the_modes": {"lowest": 0.4, "middle": 1.1, "highest": 1.2}, "part_of_mean_expansion_by_third_of_the_modes_1e-6_per_K": {"lowest": 0.6, "middle": 1.0, "highest": 0.8}, "thermal_pressure_at_300_K_MPa_per_K": 1.6, "zero_point_swelling_percent_of_volume": 0.8, "volume_at_300_K_Å3_per_atom": 10.43, "density_at_300_K_g_per_cm3": 3.19, "static_bulk_modulus_GPa": 228, "bulk_modulus_at_0_K_GPa": 222, "bulk_modulus_at_300_K_GPa": 222, "heat_capacity_at_constant_pressure_at_300_K_J_per_K_mol_atoms": 13.5, "specific_heat_at_300_K_J_per_g_K": 0.671, "calculated_wavevectors": [{"at": "q = (0, 0, 1/4)", "percent_of_zone": 6.2, "modes_as_cm-1_and_gruneisen_parameter": [[113, 0.2], [113, 0.2], [214, 1.12], [254, 0.03], [254, 0.03], [542, 1.03], [762, 1.3], [762, 1.3], [790, 1.15], [790, 1.15], [867, 1.1], [949, 1.09]]}, {"at": "q = (1/4, 0, 1/4)", "percent_of_zone": 37.5, "modes_as_cm-1_and_gruneisen_parameter": [[236, 0.24], [244, 0.32], [326, 0.21], [398, 0.96], [416, 0.63], [516, 1.0], [756, 1.38], [763, 1.27], [778, 1.24], [780, 1.27], [864, 1.15], [925, 1.09]]}, {"at": "q = (1/2, 0, 1/4)", "percent_of_zone": 18.8, "modes_as_cm-1_and_gruneisen_parameter": [[293, 0.08], [328, 0.21], [365, 0.2], [398, 0.48], [583, 1.08], [594, 0.81], [753, 1.34], [757, 1.45], [766, 1.33], [785, 1.27], [838, 1.21], [848, 1.16]]}, {"at": "q = (1/4, 1/4, 1/4)", "percent_of_zone": 37.5, "modes_as_cm-1_and_gruneisen_parameter": [[312, 0.17], [372, 0.52], [408, 0.43], [437, 0.56], [514, 0.96], [558, 0.94], [738, 1.35], [741, 1.41], [795, 1.31], [798, 1.3], [839, 1.22], [864, 1.16]]}]}, "measured": ["Measured on SiC (phase not stated): Grüneisen parameter 0.76 (high-temperature value, thermal expansion).", "Measured on SiC (phase not stated): Grüneisen parameter 0.76 (300 K).", "Measured on SiC (phase not stated): bulk modulus 220 GPa (approximate).", "Measured on SiC (3C, F-43m): bulk modulus 227 GPa (Raman).", "Measured on SiC (β (cubic), F-43m): bulk modulus 224 GPa.", "Measured: density 3.2 g/cm³ (2H wurtzite, single crystal, X-ray density, X-ray diffraction).", "Measured: density 3.214 g/cm³ (2H, 293 K).", "Measured on SiC (alpha, P63mc): heat capacity 26.8 J/(mol K) (ceramic, 298 K, sintered, drop calorimeter).", "Measured on SiC (phase not stated): heat capacity 26.6 J/(mol K) (ceramic, 298 K, direct-sintered, density 3.15 g/cm3).", "Measured on SiC (alpha, P63mc): heat capacity 26 J/(mol K), or 13 J/(K·mol of atoms) (ceramic, 298 K, hot-pressed).", "Measured on SiC (α, P63mc): linear thermal expansion coefficient 4 10⁻⁶/K (polycrystal, 298 to 673 K).", "Measured on SiC (6H, P63mc): linear thermal expansion coefficient 4.2 10⁻⁶/K (in the basal plane, 273 to 696 K).", "Measured on SiC (6H, P63mc): linear thermal expansion coefficient 4.7 10⁻⁶/K (along c).", "Measured on SiC (4H, P63mc): linear thermal expansion coefficient 4 10⁻⁶/K.", "Measured on SiC (4H, P63mc): linear thermal expansion coefficient 4.2 10⁻⁶/K (in the basal plane).", "Measured on SiC (α, P63mc): linear thermal expansion coefficient 4.7 10⁻⁶/K (along c).", "Measured on SiC (hexagonal, P63mc): linear thermal expansion coefficient 4 10⁻⁶/K (single crystal, whisker).", "Measured on SiC (6H, P63mc): linear thermal expansion coefficient 4.2 10⁻⁶/K (in the basal plane).", "Measured on SiC (phase not stated): linear thermal expansion coefficient 4.68 10⁻⁶/K (along c).", "Measured: volume 10.34 Å³/atom (diffraction)."], "ground_state": {"method": "r²SCAN", "program": "our DFT code", "energy_above_hull_meV_per_atom": 0, "magnetic_order": "none"}, "repeats": [{"of": "quasi-harmonic phonons", "report": ["Thermal expansion, quasi-harmonic to first order, in VASP with r²SCAN: our DFT code's values, corrected by the difference between the two codes, each about its own structure, at one special wavevector. At 300 K the mean linear coefficient is 2.4 × 10⁻⁶/K: 2.3 across c and 2.5 along c. At that temperature the mean Grüneisen parameter is 0.74, and the thermal pressure coefficient 1.60 MPa/K. From 300 to 1000 K the mean linear expansion averages 4.2 × 10⁻⁶/K. The bulk modulus at 300 K is 221.4 GPa. Any modes with a negative Grüneisen parameter cancel under 1% of what the rest adds.", "VASP ran the phonons at one special wavevector, not at our DFT code's own set, and its values are our DFT code's, corrected by the difference between the two codes there."], "run_times": {"this_calculation": ["Our DFT code, r²SCAN single point, 16 runs (8 atoms, 168 k-points): 8 to 12 s each on 4 vCPUs (AMD EPYC), summing to 2.5 min."]}}], "notes_on_the_results": {"notes": ["As a check, a set that samples the zone more coarsely (2 special wavevectors, in supercells of up to 16 atoms) gives a mean coefficient of 2.5 × 10⁻⁶/K and a mean Grüneisen parameter of 0.77. Along an axis the two sets' coefficients differ by up to 0.1 × 10⁻⁶/K. Both sets were chosen by the learned potentials PET-OMAD and PET-MAD, which give 2.6 and 2.5 × 10⁻⁶/K for the mean coefficient, on structures that the potentials relaxed and DFT didn't.", "In the coarser set of wavevectors, the Grüneisen parameters of the groups of modes differ by up to 0.05, and their mean frequencies by up to 4%.", "No mode at these wavevectors has a negative Grüneisen parameter.", "In DFT the crystal has no imaginary mode at the wavevectors that were calculated for these numbers, near the volume that zero-point motion gives it. It is stable throughout the zone in the learned potentials PET-OMAD, PET-MAD and PET-OMat, on structures that the potentials relaxed and DFT didn't.", "A separate calculation of its harmonic spectrum, by frozen waves, found no imaginary mode at its own wavevectors.", "The remaining notes are on the crystal's structure and ground state.", "Another structure of this formula is level with the crystal within the error of its estimate. The estimate rests on a stored DFT result in VASP's r²SCAN, shifted by a fit to the scale of our DFT code's r²SCAN. Only the shift depends on a structure that a learned potential relaxed."]}, "run_times": {"this_property": ["The learned potential PET-OMAD, relaxation, and quasi-harmonic phonons in supercells (4-atom unit cell): 90 s on 4 vCPUs (AMD EPYC).", "The learned potential PET-MAD, relaxation, and quasi-harmonic phonons in supercells (4-atom unit cell): 1.9 min on 4 vCPUs (AMD EPYC).", "The learned potential PET-OMat, relaxation, and quasi-harmonic phonons in supercells (4-atom unit cell): 85 s on 4 vCPUs (AMD EPYC).", "Our DFT code, r²SCAN single point, 76 runs: from 4 s (4 atoms, 600 k-points) to 21 s (16 atoms, 100 k-points) on 4 vCPUs (AMD EPYC), summing to 18 min.", "Our DFT code, r²SCAN single point, 16 runs (16 atoms, 120 k-points): 6 to 10 s each on 16 vCPUs (AMD EPYC), summing to 2.1 min.", "Together these used 2.0 vCPU-hours."]}}